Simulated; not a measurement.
{"formula": "NaLuTe2", "space_group": "R-3m", "property": "refractive index and optical absorption", "method": {"name": "r²SCAN with spin–orbit coupling, by independent particles, with the shift that would give HSE06's gap without the coupling, and without excitons, local fields or phonons", "program": "dft", "known_error": "In our tests it missed 15 measured gaps of compounds of Tl, Pb or Bi by 0.4 eV on average, mostly too low, and eight refractive indices were 4% too high."}, "notes": ["Each transition is smeared by 0.1 eV, which limits how well an onset is placed.", "The onsets share the error of HSE06's gap. In our tests on 150 semiconductors to which it gave 1 to 4 eV, HSE06 missed the measured gap by 0.3 eV on average, and was up to about 1 eV too narrow in ionic ones.", "The remaining notes are on the crystal's structure and ground state.", "The gap in r²SCAN+rVV10 is typically 20 to 30% too narrow, by our tests.", "With spin–orbit coupling a gap in r²SCAN+rVV10 is usually too narrow, so it needn't be nearer the real one than the gap without."], "caution": "Some of these results are doubtful; see the notes after them.", "values": {"refractive_index_at_long_wavelengths": 2.58, "electronic_permittivity": 6.67, "refractive_index_at_589_nm": 2.85, "refractive_index_at_589_nm_by_polarisation": {"across c": 2.94, "along c": 2.65}, "birefringence_at_long_wavelengths": 0.172, "birefringence_at_589_nm": 0.289, "abbe_number": null, "onset_of_direct_absorption_at_1_per_μm_eV": 2.85, "onset_above_band_gap_eV": 1.28, "onset_of_direct_absorption_at_10_per_μm_eV": 3.05, "direct_absorption_at_589_nm_per_μm": 0, "efficiency_of_an_ideal_solar_cell_0.5_μm_thick_by_direct_absorption_percent": 3.0}, "structure": {"cell": {"a": 4.321, "c": 22.287}, "sites": [["Na", "3a", 0, 0, 0], ["Lu", "3b", 0, 0, 0.5], ["Te", "6c", 0, 0, 0.2435]], "relaxed_in": "r²SCAN+rVV10", "starting_structure": "a calculated one, made by putting other elements into a structure from the Materials Project or the Crystallography Open Database and relaxing it with the learned potential PET-OMat"}, "ground_state": {"method": "r²SCAN+rVV10", "program": "dft", "energy_above_hull_meV_per_atom": 0, "magnetic_order": "none"}, "notes_on_the_results": {"notes": ["Every transition is moved up by 0.50 eV, which without the coupling would make the least direct gap 3.22 eV, as in HSE06. The coupling narrows r²SCAN's least direct gap by 0.40 eV, to 2.32 eV, which the shift makes 2.83 eV. It narrows r²SCAN's band gap by 0.31 eV, and the same change turns the 1.88 eV in HSE06 into 1.57 eV.", "Some polarisation reaches 1 per μm at 2.83 eV, and at 2.99 eV all of them do, a spread of 0.16 eV. By axis, it is first reached at 2.83 eV across c and 2.99 eV along c.", "Up to 10 eV, the mean ε₂, smoothed by 0.1 eV, has peaks of 9.8 at 3.3 eV and 9.7 at 5.6 eV.", "The mean index rises by 0.2922 from 656 to 486 nm, for an Abbe number of 6.3, which doesn't count, since with phonons the crystal would absorb some of that light across its indirect gap.", "Sunlight (AM1.5G) offers 26.4 mA/cm² above the band gap of 1.57 eV, of which a film 500 nm thick on a mirror, with no reflection at its front, absorbs 2.7 by direct transitions. With only the radiative loss of a perfect absorber with that gap, a film's efficiency would be 3.0%. With so indirect a gap a real film also absorbs with a phonon's help, as silicon does, and could be far more efficient.", "Without the coupling, by the same functional and shift, absorption would reach 1 per μm at 3.22 eV, which is 1.34 eV above its band gap of 1.88 eV; the index at 589 nm would be 2.82; a film's efficiency would be 1.4%."]}, "run_times": {"this_property": ["r²SCAN single point, 2 runs (4 atoms): 5 s (81 k-points) and 5 s (392 k-points) on 4 vCPUs (Intel Xeon).", "r²SCAN single point with band energies, 2 runs (4 atoms, 81 k-points): 3 s (bands at 9 k-points) and 8 s (bands at 68 k-points) on 4 vCPUs.", "HSE06 single point with band energies (4 atoms, 81 k-points, bands at 4 k-points): 13 s on 16 vCPUs (Intel Xeon).", "r²SCAN+SOC single point with band energies (4 atoms, 81 k-points, with a search for the band edges over many further k-points): 5 s on 16 vCPUs (Intel Xeon).", "r²SCAN+SOC single point with independent-particle optics (4 atoms, 196 k-points, 24,500-point k-mesh for the optics, 120 bands): 8.1 min on 16 vCPUs (Intel Xeon).", "r²SCAN single point with independent-particle optics (4 atoms, 196 k-points, 24,500-point k-mesh for the optics, 60 bands): 1.9 min on 16 vCPUs (AMD EPYC).", "r²SCAN single point with independent-particle optics (4 atoms, 196 k-points, 60 bands, k·p interpolation between the k-points): 20 s on 4 vCPUs (AMD EPYC).", "Together these used 2.8 vCPU-hours."]}}